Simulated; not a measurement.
{"case": "Cl as an interstitial at the interface of SiO₂ on Si(111), abrupt model", "method": "The results below are calculated by density functional theory, and not measured. Each follows the name of its functional. The learned potential PET-MAD relaxed 332 starting structures. From its lowest, the roomiest holes and displacements of the best, r²SCAN in our DFT code (PAW, 500 eV, Gaussian smearing of 0.1 eV) relaxed 40 to 0.02 eV/Å on a shifted 3×3 k-mesh, and gave the listed sites' values on 6×6. The slab has a dipole correction. Its two ends are held, at the distance that PET-MAD's relaxation or else the clean cell gave, unless r²SCAN's stress across it was over 0.3 GPa and so reset that. HSE06, also in our DFT code, ran on the whole cell at r²SCAN's structures. Its value is its difference from r²SCAN on 3×3, added to r²SCAN's. Taking that on 2×2 instead moves the energies and shifts that are given by up to 0.02 eV. For the lower density, only each region's lowest site but the insulator's, and any undistorted rival of a distorted one, were relaxed again by r²SCAN in a wider cell, with spin where they had it and values on 3×3. The meshes leave a change of under about 0.03 eV between the densities unresolved. A site has spin only where a moment is given. Nothing has spin–orbit coupling.", "check_against_measurements": "This method failed its check against measurements: at Si/SiO₂, r²SCAN missed six segregation energies from silicon's interior by 0.46 eV (root mean square), binding all five donors and acceptors 0.4 to 0.5 eV too weakly, and HSE06 did no better. Four energies that involve the oxide's interior put the dopant 2.5 to 4.6 eV too high there, and five potential steps missed measured changes in the band offset, mostly at unknown densities of dopant, by 1.06 eV, against 0.64 eV for guessing no change. No measurement tested the offsets themselves, which site is lowest, or any interface but SiO₂ on Si and on SiC.", "numerical_checks": "In 13 cases at insulators, r²SCAN single points in VASP came within 0.06 eV of our DFT code's for one segregation energy each and any shift, and a finer k-mesh moved those by up to 0.03 eV. A longer search found no lower site for that energy, but for a form of Se in Si that only a dense sheet can take.", "limits": "This is one ordered interface at 0 K, with one dopant atom in each cell. It has no steps, dislocations, vacancies, clusters or second phases, which can dominate a real sample, and nothing tests whether so much of the dopant would dissolve.", "interface": "Calculated figures here are r²SCAN's, unless another method is named. The slab has 30 Å of Si(111), at r²SCAN's lattice constant (a = 5.444 Å), under 14 Å of SiO₂. The oxide is one small network of SiO₄ tetrahedra, of about 2.4 g/cm³ on average, which stands in for the glass but repeats with the cell. The middle of its widest cage is about 2.8 Å from the nearest atom. No bond dangles, and hydrogen closes both outer faces. The cell has four Si atoms that bond both to O and to the semiconductor, with which they are counted. They lie in one plane, and each has one O neighbour. It is from 256 networks that were annealed by switching bonds under a model of springs. Of the denser ones with this bonding, the learned potential PET-MAD picked and annealed four of low energy, and r²SCAN's energies chose among those. A real interface has many local structures, and this is only one. It was relaxed in r²SCAN with its top free, and its outer atoms at both ends are held from then on. Two dozen coolings of 3 ps with PET-MAD, which began at 700 to 1900 K, reached no lower structure (by more than 0.015 eV, once r²SCAN had relaxed the nearest).", "definitions": "The segregation energy is that of the cell with Cl on the lowest site found at the interface, less that with it on the lowest found in one side's interior, both as an interstitial. It is negative where the dopant prefers the interface, which reaches from about 2.8 Å under the boundary to 2.9 Å over it. The boundary is the height at which Si, below, meets SiO₂. The energies in sites count from that lowest site at the interface. Every cell is neutral and has one dopant, so in an interior too the dopants form a sheet. Its carriers can pass to the other side, 1 to 2 nm away, so that reference isn't a bulk crystal's at a set Fermi level. The shift, or potential step, is the rise that the dopant gives to the bands of SiO₂ against those of Si, from the electrostatic potential at each side's deep atoms. Cl was also tried in place of O or Si, with DFT only where the potential put that near the lowest. Sites that replace different atoms are compared at the chemical potentials that the crystals Si and SiO₂ set, which is the oxygen-poor limit, with silica or germania in the quartz form.", "warnings": ["Some of these results are doubtful; see the notes after them."], "dopant_density_in_1e14_per_cm2": 1.95, "segregation_energy_eV": {"from the interior of Si": {"r2SCAN": -2.06, "HSE06": -1.85}, "from the interior of SiO₂": {"r2SCAN": null, "HSE06": null}}, "potential_step_eV": {"r2SCAN": 0.22, "HSE06": 0.21}, "lowest_site_at_the_interface": {"relaxed_in": "r2SCAN", "place": "the interface", "sort": "as an interstitial", "height_over_the_boundary_A": 1.1, "neighbours": "1 Si at 2.11 Å"}, "partition_energy_eV": {"inside SiO₂ less inside Si": {"r2SCAN": null, "HSE06": null}}, "at_a_lower_density_in_r2SCAN": {"dopant_density_in_1e14_per_cm2": 0.49, "segregation_energy_eV": {"from the interior of Si": -2.43, "from the interior of SiO₂": null}, "potential_step_eV": 0.18, "neighbours_at_the_interface": "1 Si at 2.24 Å"}, "over_all_sorts_of_site_in_r2SCAN": {"lowest_sort": {"at the interface": "in place of O", "inside Si": "as an interstitial"}, "segregation_energy_eV": {"from the interior of Si": -2.82}, "potential_step_eV": -0.5}, "sites": [{"relaxed_in": "r2SCAN", "place": "the interior of Si", "sort": "as an interstitial", "height_over_the_boundary_A": -12.2, "neighbours": "2 Si at 2.18 to 2.20 Å", "largest_move_of_another_atom_A": 0.7, "counts_as_the_interface": false, "energy_eV": {"r2SCAN": 2.08}}, {"relaxed_in": "r2SCAN", "place": "the interior of Si", "sort": "as an interstitial", "height_over_the_boundary_A": -12.2, "neighbours": "2 Si at 2.19 Å", "largest_move_of_another_atom_A": 0.7, "counts_as_the_interface": false, "energy_eV": {"r2SCAN": 2.06, "HSE06": 1.85}}, {"relaxed_in": "r2SCAN", "place": "the interface", "sort": "as an interstitial", "height_over_the_boundary_A": 0.9, "neighbours": "1 Si at 2.11 Å", "largest_move_of_another_atom_A": 0.6, "counts_as_the_interface": true, "energy_eV": {"r2SCAN": 0.3}, "potential_step_eV": {"r2SCAN": 0.21}}, {"relaxed_in": "r2SCAN", "place": "the interface", "sort": "as an interstitial", "height_over_the_boundary_A": 0.9, "neighbours": "1 Si at 2.11 Å", "largest_move_of_another_atom_A": 0.6, "counts_as_the_interface": true, "energy_eV": {"r2SCAN": 0.14}, "potential_step_eV": {"r2SCAN": 0.15}}, {"relaxed_in": "r2SCAN", "place": "the interface", "sort": "as an interstitial", "height_over_the_boundary_A": 1.0, "neighbours": "1 Si at 2.11 Å", "counts_as_the_interface": true, "energy_eV": {"r2SCAN": 0.08, "HSE06": 0.07}, "potential_step_eV": {"r2SCAN": 0.18, "HSE06": 0.18}}, {"relaxed_in": "r2SCAN", "place": "the interface", "sort": "as an interstitial", "height_over_the_boundary_A": 1.1, "neighbours": "1 Si at 2.11 Å", "counts_as_the_interface": true, "energy_eV": {"r2SCAN": 0.0, "HSE06": 0.0}, "potential_step_eV": {"r2SCAN": 0.22, "HSE06": 0.21}}, {"relaxed_in": "r2SCAN", "place": "the interface", "sort": "in place of O", "height_over_the_boundary_A": 1.5, "neighbours": "1 Si at 2.06 Å", "replaces_atom": 125, "moved_off_that_site_A": 0.8, "moment_muB": {"r2SCAN": 1.0}, "counts_as_the_interface": true, "energy_eV": {"r2SCAN": -0.75, "HSE06": -0.88}, "potential_step_eV": {"r2SCAN": -0.5, "HSE06": -0.51}}, {"relaxed_in": "r2SCAN", "place": "the interface", "sort": "in place of O", "height_over_the_boundary_A": 1.5, "neighbours": "1 Si at 2.06 Å", "replaces_atom": 113, "moved_off_that_site_A": 0.9, "moment_muB": {"r2SCAN": 1.0}, "counts_as_the_interface": true, "energy_eV": {"r2SCAN": -0.69}, "potential_step_eV": {"r2SCAN": -0.49}}, {"relaxed_in": "r2SCAN", "place": "the interior of SiO₂", "sort": "in place of O", "height_over_the_boundary_A": 4.8, "neighbours": "1 Si at 2.05 Å", "replaces_atom": 118, "moved_off_that_site_A": 1.2, "largest_move_of_another_atom_A": 0.6, "moment_muB": {"r2SCAN": 1.0}, "counts_as_the_interface": false, "energy_eV": {"r2SCAN": 0.59}, "raises_the_upper_ends_levels_against_the_lowers_by_eV": {"r2SCAN": 0.26}}, {"relaxed_in": "r2SCAN", "place": "the interior of SiO₂", "sort": "as an interstitial", "height_over_the_boundary_A": 9.2, "neighbours": "11 O at 2.69 to 3.47 Å and 5 Si at 3.18 to 3.61 Å", "moment_muB": {"r2SCAN": 0.9}, "counts_as_the_interface": false, "energy_eV": {"r2SCAN": 1.26}, "raises_the_upper_ends_levels_against_the_lowers_by_eV": {"r2SCAN": 1.17}}], "change_in_an_electrons_potential_energy": {"about": "In r²SCAN, with the dopant on that lowest site: the median over the other atoms in slices of 4 Å, against the deep atoms of Si.", "height_over_the_boundary_A": [-29, -26, -22, -18, -14, -11, -6, -2, 2, 6, 10, 13], "eV": [0.0, 0.0, 0.0, 0.0, 0.0, 0.0, 0.0, -0.01, 0.17, 0.21, 0.22, 0.21]}, "why_null": ["For r²SCAN's segregation energy from SiO₂, HSE06's segregation energy from SiO₂, r²SCAN's partition energy, HSE06's partition energy and the lower density's energy from SiO₂: inside SiO₂ the dopant trades charge with Si, so that its energy there is largely that of charging the slab, and depends on its depth."], "structures": {"about": "Cartesian positions in Å, both relaxed in r²SCAN. The doped one has the lowest site at the interface, and began with the dopant in a hole of the clean one. Atoms count from 1.", "cell": [[7.6995, 0.0, 0.0], [-3.8497, 6.668, 0.0], [0.0, 0.0, 59.3645]], "boundary_z": 37.83, "held_atoms": [73, 74, 75, 76, 77, 78, 79, 80, 81, 82, 83, 84, 85, 87, 95, 97, 102, 103, 104, 105, 106, 133, 135, 136, 137], "clean": ["Si -0.003 0.026 36.989", "Si 1.909 3.301 36.971", "Si -1.857 3.451 37.050", "Si -0.095 6.568 37.022", "Si 0.038 4.425 36.076", "Si 3.847 4.451 36.265", "Si 5.708 1.147 36.424", "Si 1.915 1.099 36.168", "Si 0.008 4.441 33.764", "Si 3.843 4.448 33.896", "Si 5.740 1.131 33.997", "Si 1.921 1.112 33.829", "Si 3.852 2.231 33.096", "Si 1.938 5.596 33.103", "Si -1.942 5.554 33.063", "Si -0.036 2.196 33.088", "Si 3.852 2.227 30.738", "Si 1.931 5.580 30.741", "Si -1.939 5.557 30.711", "Si -0.023 2.209 30.729", "Si 7.694 0.002 29.917", "Si 1.913 3.341 29.978", "Si 5.767 3.334 29.932", "Si 3.845 0.005 29.950", "Si 7.693 0.003 27.568", "Si 1.916 3.339 27.609", "Si 5.768 3.335 27.578", "Si 3.845 0.004 27.591", "Si -0.004 4.449 26.805", "Si 3.838 4.444 26.799", "Si 5.766 1.114 26.792", "Si 1.921 1.120 26.804", "Si -0.004 4.448 24.446", "Si 3.841 4.445 24.442", "Si 5.767 1.114 24.437", "Si 1.921 1.117 24.445", "Si 3.843 2.225 23.651", "Si 1.918 5.559 23.653", "Si -1.931 5.560 23.663", "Si -0.005 2.226 23.657", "Si 3.845 2.225 21.294", "Si 1.920 5.558 21.296", "Si -1.930 5.559 21.303", "Si -0.004 2.225 21.299", "Si -0.004 0.002 20.513", "Si 1.919 3.336 20.510", "Si -1.929 3.337 20.513", "Si 3.844 0.002 20.512", "Si -0.003 0.002 18.155", "Si 1.921 3.336 18.153", "Si -1.928 3.336 18.155", "Si 3.845 0.001 18.154", "Si -0.004 4.447 17.367", "Si 3.846 4.447 17.368", "Si 5.771 1.113 17.369", "Si 1.921 1.113 17.367", "Si -0.003 4.447 15.009", "Si 3.847 4.447 15.010", "Si 5.772 1.113 15.011", "Si 1.922 1.113 15.010", "Si 3.847 2.224 14.224", "Si 1.922 5.558 14.224", "Si -1.928 5.558 14.223", "Si -0.003 2.224 14.224", "Si 3.848 2.223 11.867", "Si 1.923 5.558 11.867", "Si -1.927 5.557 11.866", "Si -0.002 2.223 11.867", "Si 7.698 0.001 11.080", "Si 1.923 3.335 11.080", "Si 5.773 3.335 11.080", "Si 3.848 0.001 11.080", "Si 0.000 0.000 8.728", "Si 1.925 3.334 8.728", "Si -1.925 3.334 8.728", "Si 3.850 0.000 8.728", "Si 0.000 4.445 7.942", "Si 3.850 4.445 7.942", "Si 5.775 1.111 7.942", "Si 1.925 1.111 7.942", "H 0.000 4.445 6.457", "H 3.850 4.445 6.457", "H 5.775 1.111 6.457", "H 1.925 1.111 6.457", "Si 2.287 1.168 51.659", "Si 2.491 3.436 44.731", "Si 1.581 5.508 50.801", "Si 3.311 1.171 46.487", "Si -0.495 3.458 43.922", "Si 3.984 6.159 40.111", "Si -1.504 6.296 43.937", "Si 6.313 1.844 46.240", "Si -1.431 3.344 48.886", "Si 3.271 2.044 42.216", "Si -0.104 3.111 51.699", "Si 1.782 3.826 40.104", "Si 3.868 3.603 50.452", "Si -0.815 6.386 49.168", "Si 3.232 6.323 44.504", "Si -0.975 5.029 39.561", "Si 6.200 1.301 42.102", "H -1.187 3.105 52.683", "H 4.755 4.374 51.335", "H 2.774 0.407 52.812", "H 2.295 6.449 51.670", "O 2.065 0.166 50.391", "O 0.715 6.342 49.714", "O -0.356 0.714 45.705", "O -2.202 5.630 40.468", "O 1.002 3.012 44.299", "O 2.234 2.674 41.144", "O 4.702 1.626 41.550", "O -0.373 6.230 38.627", "O 2.866 2.672 46.100", "O 1.775 3.212 38.610", "O 2.524 5.002 45.069", "O -0.909 2.472 47.642", "O 3.476 3.057 43.483", "O 0.186 0.079 38.617", "O 0.293 4.436 40.406", "O 2.616 4.533 50.013", "O 2.847 0.781 47.976", "O -1.190 4.918 48.621", "O -3.062 5.897 43.852", "O -1.621 3.825 38.657", "O -0.893 2.714 42.561", "O -0.567 5.029 43.649", "O 2.921 4.956 40.202", "O 2.675 0.153 45.421", "O 4.912 1.086 46.415", "O 6.100 0.307 43.385", "O -1.481 3.035 45.142", "O 0.621 4.569 51.729", "O 2.603 0.710 42.792", "O 3.382 2.294 51.261", "O 0.907 1.902 52.067", "O -0.637 2.844 50.195", "O 4.677 3.134 49.123", "O 7.243 0.670 41.044"], "doped": ["Si -0.004 0.028 36.928", "Si 1.803 3.314 36.958", "Si -2.207 3.214 37.340", "Si -0.077 6.566 36.931", "Si -0.030 4.413 35.998", "Si 3.800 4.452 36.225", "Si 5.750 1.109 36.212", "Si 1.923 1.112 36.133", "Si 0.008 4.433 33.694", "Si 3.862 4.438 33.849", "Si 5.775 1.119 33.837", "Si 1.935 1.116 33.782", "Si 3.863 2.229 33.016", "Si 1.960 5.569 33.014", "Si -1.933 5.559 32.994", "Si 0.000 2.197 32.978", "Si 3.859 2.226 30.657", "Si 1.943 5.561 30.650", "Si -1.932 5.557 30.639", "Si 0.000 2.207 30.627", "Si 7.704 -0.005 29.829", "Si 1.931 3.334 29.869", "Si 5.778 3.333 29.855", "Si 3.856 0.000 29.875", "Si 7.704 -0.004 27.480", "Si 1.930 3.333 27.507", "Si 5.778 3.332 27.498", "Si 3.856 -0.001 27.512", "Si 0.005 4.445 26.719", "Si 3.853 4.440 26.707", "Si 5.776 1.110 26.711", "Si 1.933 1.111 26.715", "Si 0.005 4.445 24.360", "Si 3.853 4.441 24.351", "Si 5.776 1.110 24.353", "Si 1.931 1.111 24.357", "Si 3.853 2.221 23.563", "Si 1.928 5.555 23.568", "Si -1.921 5.555 23.571", "Si 0.004 2.222 23.573", "Si 3.853 2.221 21.207", "Si 1.927 5.555 21.211", "Si -1.921 5.555 21.213", "Si 0.003 2.222 21.214", "Si 0.003 -0.001 20.426", "Si 1.927 3.333 20.424", "Si -1.921 3.333 20.425", "Si 3.852 -0.002 20.423", "Si 0.002 -0.001 18.068", "Si 1.927 3.333 18.066", "Si -1.922 3.333 18.067", "Si 3.852 -0.001 18.066", "Si 0.002 4.445 17.279", "Si 3.852 4.445 17.281", "Si 5.777 1.111 17.281", "Si 1.926 1.111 17.280", "Si 0.001 4.445 14.922", "Si 3.851 4.445 14.923", "Si 5.776 1.111 14.923", "Si 1.926 1.111 14.922", "Si 3.851 2.222 14.137", "Si 1.926 5.556 14.136", "Si -1.924 5.556 14.136", "Si 0.001 2.222 14.136", "Si 3.850 2.223 11.779", "Si 1.926 5.557 11.779", "Si -1.924 5.557 11.779", "Si 0.001 2.222 11.779", "Si 7.700 0.000 10.992", "Si 1.925 3.334 10.993", "Si 5.775 3.334 10.993", "Si 3.850 0.000 10.993", "Si 0.000 0.000 8.640", "Si 1.925 3.334 8.640", "Si -1.925 3.334 8.640", "Si 3.850 0.000 8.640", "Si 0.000 4.445 7.854", "Si 3.850 4.445 7.854", "Si 5.775 1.111 7.854", "Si 1.925 1.111 7.854", "H 0.000 4.445 6.369", "H 3.850 4.445 6.369", "H 5.775 1.111 6.369", "H 1.925 1.111 6.369", "Si 2.287 1.168 51.659", "Si 2.463 3.439 44.748", "Si 1.581 5.508 50.801", "Si 3.309 1.169 46.486", "Si -0.515 3.461 43.904", "Si 3.981 6.191 40.041", "Si -1.520 6.290 43.936", "Si 6.310 1.856 46.235", "Si -1.431 3.345 48.886", "Si 3.228 2.045 42.230", "Si -0.104 3.111 51.699", "Si 1.779 3.871 40.096", "Si 3.868 3.603 50.452", "Si -0.815 6.386 49.169", "Si 3.232 6.307 44.532", "Si -0.857 5.118 39.504", "Si 6.195 1.275 42.112", "H -1.187 3.105 52.683", "H 4.755 4.374 51.335", "H 2.774 0.407 52.812", "H 2.295 6.449 51.670", "O 2.065 0.166 50.391", "O 0.715 6.342 49.714", "O -0.357 0.720 45.713", "O -2.174 5.682 40.302", "O 0.976 3.022 44.309", "O 2.227 2.702 41.129", "O 4.668 1.572 41.636", "O -0.225 6.270 38.550", "O 2.841 2.663 46.108", "O 1.594 3.322 38.583", "O 2.501 5.002 45.106", "O -0.907 2.487 47.634", "O 3.437 3.061 43.492", "O 0.095 0.152 38.558", "O 0.336 4.561 40.471", "O 2.616 4.533 50.013", "O 2.844 0.774 47.973", "O -1.193 4.918 48.625", "O -3.065 5.846 43.903", "O -1.258 3.933 38.473", "O -0.898 2.697 42.548", "O -0.582 5.031 43.612", "O 2.969 4.950 40.138", "O 2.698 0.146 45.410", "O 4.910 1.100 46.420", "O 6.126 0.281 43.392", "O -1.499 3.038 45.126", "O 0.621 4.569 51.729", "O 2.504 0.727 42.791", "O 3.382 2.294 51.261", "O 0.907 1.902 52.067", "O -0.637 2.844 50.195", "O 4.677 3.132 49.124", "O 7.228 0.655 41.028", "Cl 4.331 2.286 38.840"]}, "notes_on_the_results": {"warnings": ["At the interface r²SCAN puts Cl 0.75 eV lower in place of O, so the main values aren't those of its lowest site.", "The doped cell has a partly filled band. So its step includes the band bending in Si by any carriers that balance the dopant's charge, and isn't a change in the band offset.", "In r²SCAN the segregation energy from Si changes by −0.37 eV at the lower density, so the main value isn't a lone dopant's.", "At the lower density the doped cell has a partly filled band. So its step includes the band bending in Si by any carriers that balance the dopant's charge, and isn't a change in the band offset.", "Inside Si, a form with Cl in place of Si was set aside, in which an atom beside Cl bonds to one beside its copy in the next cell, as only a dense sheet allows. In this cell r²SCAN puts it 0.64 eV under the lowest site that is listed there, on the relaxations' k-mesh."]}, "run_times": ["r²SCAN relaxation in our DFT code, 63 runs (139 to 140 atoms): 63 to 1,156 s each on 16 vCPUs (AMD EPYC, Intel Xeon).", "search of the dopant's sites with the learned potential PET-MAD (139 atoms): 786 s on 16 vCPUs (AMD EPYC).", "r²SCAN single point in our DFT code, 20 runs (2 to 140 atoms): 4 to 273 s each on 16 vCPUs (AMD EPYC, Intel Xeon).", "r²SCAN single point in our DFT code, 11 runs (139 to 557 atoms): 184 to 627 s each on 32 vCPUs (AMD EPYC).", "HSE06 single point in our DFT code, 11 runs (2 to 140 atoms): 7 to 213 s each on 16 vCPUs (AMD EPYC).", "HSE06 single point in our DFT code (139 atoms): 227 s on 32 vCPUs (AMD EPYC).", "r²SCAN relaxation in our DFT code, 3 runs (556 to 557 atoms): 221 to 840 s each on 32 vCPUs (AMD EPYC).", "r²SCAN band edges of a bulk crystal in our DFT code, 2 runs (2 atoms): 4 to 5 s each on 16 vCPUs (AMD EPYC).", "HSE06 band edges of a bulk crystal in our DFT code (2 atoms): 6 s on 16 vCPUs (AMD EPYC)."]}